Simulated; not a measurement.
{"formula": "K3PdHS2O6Cl2", "space_group": "Cmc2_1", "property": "spin–orbit splittings at the band edges", "method": {"name": "r²SCAN with spin–orbit coupling", "program": "dft", "known_error": "In our tests on 11 semiconductors with no atom heavier than tellurium, r²SCAN's split-off energies were typically 5% under the measured ones (in Carrier and Wei, arXiv:cond-mat/0403409), while its gaps are usually too narrow, and its spin splittings have had only one test against measurement (Sakano et al., arXiv:1205.3005)."}, "notes": ["The bands, and so the gap, were made self-consistent with spin–orbit coupling, with no atom moved.", "Coordinates of k are in the reciprocal axes of the conventional cell.", "The remaining notes are on the crystal's structure and ground state.", "In our tests on compounds of Rh, Ir, Pd, Pt or Au with oxygen or a halogen, the gap in r²SCAN was typically 30 to 50% narrower than HSE06's, which may itself be too wide."], "structure": {"cell": {"a": 15.113, "b": 10.405, "c": 7.034}, "sites": [["K", "4a", 0, 0.1226, 0], ["K", "8b", 0.2232, 0.3571, 0.1813], ["Pd", "4a", 0, 0.2495, 0.5257], ["H", "4a", 0, 0.4924, 0.7517], ["S", "8b", 0.1091, 0.3544, 0.6822], ["Cl", "8b", 0.1119, 0.1191, 0.3752], ["O", "8b", 0.0787, 0.4882, 0.7459], ["O", "8b", 0.1286, 0.2763, 0.8534], ["O", "8b", 0.1897, 0.3745, 0.5691]], "relaxed_in": "r²SCAN", "starting_structure": "a calculated one from the Materials Project"}, "values": {"r²SCAN_gap_without_the_coupling_eV": 2.61, "r²SCAN_gap_with_the_coupling_eV": 2.6, "valence_top_at": "near k = (0.33, 0, 0)", "conduction_bottom_at": "zone-boundary point k = (1, 0, 0)", "valence_spin_splitting_meV": 5, "valence_spin_splitting_coefficient_α_eV_Å": "under 0.05", "conduction_spin_splitting_meV": 0, "conduction_spin_splitting_coefficient_α_eV_Å": "under 0.05"}, "ground_state": {"method": "r²SCAN", "program": "dft", "energy_above_hull_meV_per_atom": 62, "magnetic_order": "none"}, "notes_on_the_results": {"notes": ["Without the coupling, neither edge is a threefold level that lies clear of the other bands, so no split-off energy is given.", "Spins at the valence edge: the band's two branches lie 5.1 meV apart. The edge lies 0.139 Å⁻¹ from Γ, where time reversal makes them meet, and 1.5 meV higher than the band there. Near Γ they have no splitting that is linear in k, or one with a coefficient under 0.05 eV Å. The fit gives about 0.022, which is too small to be resolved here.", "Spins at the conduction edge: the band's two branches lie within 1 meV of each other. Near the zone-boundary point k = (1, 0, 0) they have no splitting that is linear in k, or one with a coefficient under 0.05 eV Å. The fit gives about 0.019, which is too small to be resolved here."]}, "run_times": {"this_property": ["r²SCAN+SOC single point with band energies (30 atoms, 24 k-points, with a search for the band edges over many further k-points): 2.6 min on 16 vCPUs (AMD EPYC)."]}}